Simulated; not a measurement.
{"formula": "NaMgIrH4", "space_group": "P2_1/m", "property": "refractive index and optical absorption", "method": {"name": "r²SCAN by independent particles, moved to HSE06's gap, without excitons, local fields, phonons or spin–orbit coupling", "program": "dft", "known_error": "In our tests on 54 crystals with direct gaps over 1.2 eV, it missed the refractive index measured below the gap by 3% on average, while Abbe numbers were about a quarter too high, and absorption near the edge was often only half the measured."}, "notes": ["If p, d or f levels of Ir form a band edge, spin–orbit coupling mixes them, which can shrink the spread between polarisations.", "The onsets share the error of HSE06's gap. In our tests on nine compounds of Pd, Pt or Ir without moments, none an oxide, fluoride or chloride, HSE06 missed the measured gap by 0.3 eV on average, either way.", "Coordinates of k are in the reciprocal axes of the conventional cell.", "The remaining notes are on the crystal's structure and ground state.", "The gap in r²SCAN is typically 20 to 30% too narrow, by our tests."], "caution": "Some of these results are doubtful; see the notes after them.", "values": {"refractive_index_at_long_wavelengths": 2.35, "electronic_permittivity": 5.53, "refractive_index_at_589_nm": 2.59, "refractive_index_at_589_nm_by_polarisation": {"at 37° from c": 2.18, "at 25° from a": 2.71, "along b": 2.83}, "birefringence_at_long_wavelengths": 0.417, "birefringence_at_589_nm": 0.654, "abbe_number": null, "onset_of_direct_absorption_at_1_per_μm_eV": 2.6, "onset_above_band_gap_eV": 0.95, "onset_of_direct_absorption_at_10_per_μm_eV": 2.98, "direct_absorption_at_589_nm_per_μm": 0, "efficiency_of_an_ideal_solar_cell_0.5_μm_thick_by_direct_absorption_percent": 5.9}, "structure": {"cell": {"a": 5.333, "b": 4.818, "c": 6.188, "beta": 101.63}, "sites": [["Na", "2e", 0.1265, 0.25, 0.3869], ["Mg", "2e", 0.6643, 0.25, 0.9608], ["Ir", "2e", 0.1309, 0.25, 0.8878], ["H", "2e", 0.3551, 0.25, 0.1139], ["H", "2e", 0.8693, 0.25, 0.684], ["H", "4f", 0.2603, 0.0182, 0.7495]], "relaxed_in": "r²SCAN", "starting_structure": "a calculated one from the Alexandria database"}, "ground_state": {"method": "r²SCAN", "program": "dft", "energy_above_hull_meV_per_atom": 39, "magnetic_order": "none"}, "notes_on_the_results": {"notes": ["Every transition is moved up by 0.50 eV, which makes the least direct gap 2.60 eV, as in HSE06. The band gap in HSE06 is 1.65 eV, and without phonons nothing is absorbed between the two.", "The transition across r²SCAN's least direct gap, at a point near k = (0.28, 0, −0.2), is allowed: its Kane energy 2|p|²/m is 1.80 eV, as a mean over polarisations.", "Some polarisation reaches 1 per μm at 2.60 eV, and at 3.05 eV all of them do, a spread of 0.45 eV. The first polarisation lies along b and the last at 39° from c, 90° apart.", "Up to 10 eV, the mean ε₂, smoothed by 0.1 eV, has peaks of 7.7 at 4.1 eV and 4.2 at 9.3 eV.", "The mean index rises by 0.3209 from 656 to 486 nm, for an Abbe number of 5.0, which doesn't count, since the crystal absorbs at or near those wavelengths.", "Sunlight (AM1.5G) offers 24.0 mA/cm² above the band gap of 1.65 eV, of which a film 500 nm thick on a mirror, with no reflection at its front, absorbs 4.9 by direct transitions. With only the radiative loss of a perfect absorber with that gap, a film's efficiency would be 5.9%. With so indirect a gap a real film also absorbs with a phonon's help, as silicon does, and could be far more efficient.", "Spin–orbit coupling, which is left out, narrows the least direct gap by 0.13 eV, and may move the onsets by as much."]}, "run_times": {"this_property": ["HSE06 single point with band energies (14 atoms, 90 k-points, bands at 8 k-points): 19 s on 16 vCPUs (Intel Xeon).", "r²SCAN single point with independent-particle optics (14 atoms, 120 k-points, 60-point k-mesh for the optics, 87 bands, k·p interpolation between the k-points): 55 s on 4 vCPUs (Intel Xeon).", "r²SCAN single point with independent-particle optics (14 atoms, 120 k-points, 1 k-point for the optics, 30 empty bands): 24 s on 4 vCPUs (Intel Xeon).", "Together these used 10 vCPU-minutes."]}}